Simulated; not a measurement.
{"formula": "Y2AlF9", "space_group": "P-3m1", "property": "elastic stiffness", "method": {"name": "r²SCAN, from the stresses under strains of about 1% with the atoms relaxed, at 0 K", "program": "dft", "known_error": "In our tests of r²SCAN on semiconductors and insulators without moments, the bulk modulus was typically 6% from the measured one (167 crystals), and the shear modulus 4%, mostly too high (57)."}, "notes": ["The constants are the independent ones, in Voigt's notation, with x along a and y in the plane of a and b.", "The first three moduli are a polycrystal's, as Hill's means of Reuss's and Voigt's bounds, and they give the sound speeds and the Debye temperature. The hydrostatic bulk modulus is a single crystal's, in the limit of zero pressure. The minimum conductivity is Cahill's estimate of what vibrations alone would carry in the same solid fully disordered, at high temperature, and isn't the crystal's.", "An elastically stable crystal can still have unstable vibrations.", "The remaining notes are on the crystal's structure and ground state.", "The gap of a halide in r²SCAN is typically 25 to 35% too narrow, by our tests."], "caution": "Some of these results are doubtful; see the notes after them.", "values": {"bulk_modulus_GPa": 90.6, "shear_modulus_GPa": 37.5, "young_modulus_GPa": 98.9, "poisson_ratio": 0.32, "elastically_stable": true, "elastic_constants_GPa": {"C11": 141, "C12": 50.8, "C13": 79.8, "C33": 112, "C44": 75.0, "C14": -42.1}, "density_g_per_cm3": 3.03, "hydrostatic_bulk_modulus_GPa": 90.6, "bulk_modulus_bounds_GPa": [90.6, 90.6], "shear_modulus_bounds_GPa": [23.7, 51.3], "universal_anisotropy_index": 5.8, "bulk_over_shear_modulus": 2.42, "young_moduli_along_x_y_z_GPa": [55.8, 55.8, 45.4], "linear_compressibilities_along_x_y_z_per_TPa": [3.65, 3.65, 3.73], "longitudinal_sound_speed_km_per_s": 6.82, "transverse_sound_speed_km_per_s": 3.52, "mean_sound_speed_km_per_s": 3.94, "debye_temperature_K": 455, "minimum_lattice_thermal_conductivity_W_per_m_K": 1.2}, "structure": {"cell": {"a": 5.77, "c": 7.152}, "sites": [["Y", "2d", "1/3", "2/3", 0.309], ["Al", "1a", 0, 0, 0], ["F", "3f", 0.5, 0, 0.5], ["F", "6i", 0.1487, 0.8513, 0.1445]], "relaxed_in": "r²SCAN", "starting_structure": "a calculated one, made by putting other elements into a structure from the Materials Project or the Crystallography Open Database and relaxing it with the learned potential PET-OMat"}, "ground_state": {"method": "r²SCAN", "program": "dft", "energy_above_hull_meV_per_atom": 73, "magnetic_order": "none"}, "notes_on_the_results": {"notes": ["The crystal is so anisotropic that its polycrystal's shear modulus, and what follows from that, is only a rough guide.", "The remaining notes are on the crystal's structure and ground state.", "The crystal's relaxation began in space group P321 with 12 atoms in the primitive cell, and ended within 0.03 Å of the higher symmetry of space group P-3m1."]}, "run_times": {"this_property": ["r²SCAN relaxation in a fixed cell for the elastic constants, 4 runs (12 atoms, 100 k-points): from 16 s to 20 s (both of those: 5 steps) on 16 vCPUs (AMD EPYC), summing to 73 s.", "r²SCAN relaxation in a fixed cell for the elastic constants (12 atoms, 100 k-points, 1 step): 10 s on 4 vCPUs (AMD EPYC).", "Together these used 20 vCPU-minutes."]}}